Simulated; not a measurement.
{"formula": "HfNbMn2", "space_group": "I4/mmm", "property": "plasma frequency and Fermi velocity", "method": {"name": "r²SCAN", "program": "The DFT code and BoltzTraP2 26.3.1", "known_error": "In our tests on 28 metals, its plasma frequencies missed the measured ones by 13% in the median and were mostly too high, most of all in the magnets Fe and FeSn, at 1.7 and 2.6 times the measured."}, "notes": ["BoltzTraP2 interpolated the bands from 2312 irreducible k-points. The sums over the Fermi surface are at 300 K, without spin–orbit coupling. The plasma frequency is Drude's, unscreened. All electrons are taken to have one mean free path λ, which isn't calculated. Correlations that make electrons heavier are left out.", "These are the figures of the magnetic order that is given, and can change much with that order.", "The remaining notes are on the crystal's structure and ground state.", "r²SCAN can give a metal moments that are too large, or that the real one lacks, and can choose the wrong order.", "r²SCAN's large moments on Mn made several metals' volumes over 5% too large in our tests."], "caution": "The crystal's structure or ground state is in some doubt; see the notes after the results.", "structure": {"cell": {"a": 4.166, "c": 7.847}, "sites": [["Hf", "2a", 0, 0, 0], ["Nb", "2b", 0, 0, 0.5], ["Mn", "4d", 0, 0.5, 0.25]], "relaxed_in": "r²SCAN", "starting_structure": "a calculated one from the Alexandria database"}, "values": {"plasma_frequency_eV": 3.34, "rms_fermi_velocity_1e5_m_per_s": 3.75, "resistivity_times_mean_free_path_1e-16_ohm_m2": 18.2, "lowest_plasma_frequency_eV": 2.3, "highest_plasma_frequency_eV": 3.75, "resistivity_times_mean_free_path_along_best_axis_1e-16_ohm_m2": 15.0, "resistivity_times_mean_free_path_along_worst_axis_1e-16_ohm_m2": 31.5}, "ground_state": {"method": "r²SCAN", "program": "dft", "energy_above_hull_meV_per_atom": 125, "magnetic_order": "antiferromagnetic"}, "notes_on_the_results": {"notes": ["The plasma frequency is 3.75 eV in the ab plane and 2.30 along c, with a root mean square of 3.34. On their own k-mesh, these sums have 0.52 states per eV and atom at the Fermi level.", "The resistivity times λ is 15.0 × 10⁻¹⁶ Ω m² in the ab plane and 31.5 along c, with a harmonic mean of 18.2.", "The remaining notes are on the crystal's structure and ground state.", "The crystal's relaxation began in space group Fm-3m with 4 atoms in the primitive cell, and didn't keep that symmetry.", "Against the structure on which the magnetic orders were first compared, the lowest one's relaxation strains the crystal by up to 17.2%."]}, "run_times": {"this_property": ["r²SCAN single point with band energies, 12 runs (8 atoms, 648 k-points, spin-polarised): from 13 s (bands at 65 k-points) to 35 s (bands at 771 k-points) on 16 vCPUs, summing to 5.6 min.", "BoltzTraP2, band interpolation and Boltzmann transport, 5 runs (8 atoms): from 7 s (12 bands, 65 irreducible k-points) to 52 s (14 bands, 2,312 irreducible k-points) on 4 vCPUs (AMD EPYC), summing to 87 s.", "Together these used 95 vCPU-minutes."]}}